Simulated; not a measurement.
{"guest": "P", "face": "ε-TaN(10-11)", "about": "P on the face and between the atoms under it. That bears on whether it gathers at the face of a growing film of TaN, or is buried in it. The face was cut from the crystal with a = 5.21, c = 2.91 Å, with N outermost.", "coverage": "1 P atom in the cell, or 1.2 on each nm²", "method": "Plane-wave PAW DFT in VASP 6.6.1, with its usual datasets at 450 eV. rev-vdW-DF2 made the structures, from the proposals of the learned potential PET-MAD. RPBE, BEEF-vdW and r²SCAN+rVV10 are single points on those, with all lengths scaled to each one's own lattice. The face is an ideal one, in a small cell with no other defect, and energies are electronic unless they say otherwise. The slab is Ta45N45, 11.6 Å thick with its lowest 33 atoms held, in a cell of 0.84 nm² by 25.2 Å. Its k-mesh is 2×2 shifted for structures and 4×4 shifted for energies, which are extrapolated from a Gaussian smearing of 0.2 eV, and have a dipole correction. The slab's runs have no spin, and each state was tested for a magnet from one start in rev-vdW-DF2. Against rev-vdW-DF2's, lengths are +0.8% in RPBE, +0.4% in BEEF-vdW, -0.2% in r²SCAN+rVV10. A depth is measured from the surface that a ball of radius 4 Å traces as it rolls over the film's nuclei. An atom is on the face where that is negative, shallow down to 2.15 Å, and deep from there to 4.3 Å.", "search": "PET-MAD relaxed 224 starts of the atom, on the face and under it, and found 15 minima that leave the other atoms on their sites. DFT relaxed the lowest few of each zone, and also started in up to three shallow holes where PET-MAD has no minimum. A zone's state is the lowest that ended there. Any structure in which whole planes of the film had slid was set aside, even if lower, since these values are for the unfaulted film. PET-MAD then tried 192 bands between near minima, and 96 pushes of the atom. A top is the highest saddle that DFT converged on the lowest route that was found between two states, and was followed down on both sides. A route may begin at any site on the face whose depth is less than −0.8 Å, since moves along the face are taken to be easier. A lower state or route may exist, and a hop this near the face needn't have the bulk's barrier. Last, as a test, each buried state with a film atom over 0.6 Å off its clean site was shaken at random, by about 0.08 Å an atom, and relaxed again. One such shake can miss an unstable state.", "known_errors": ["Our check against measurements, mostly quoted ones, had only lone atoms in pure metals, with no halogen and only two on a lattice site. It added the interstitials' zero-point energies. For the deepest H's energy against the enthalpy of solution in the bulk, in 14 cases (H), rev-vdW-DF2 was off by a mean 0.11 eV (24% of their mean size), and by 21% in the changes between them, which met our mark. The first figure is 42% in RPBE, 52% in BEEF-vdW and 23% in r²SCAN+rVV10. For the face's state against the deepest, beside the enthalpy of segregation, in 15 cases (C, S, Si and H), rev-vdW-DF2 was off by a mean 0.29 eV (23% of their mean size), and by 56% in the changes between them, which missed our mark. The first figure is 25% in RPBE, 25% in BEEF-vdW and 30% in r²SCAN+rVV10. Those on a lattice site were off by 0.70 eV (50%) and 0.75 eV (79%), against measurements that we had marked beforehand as weak.", "For the barriers against measured ones, most of which are of diffusion in the bulk and were set beside the inner hop's, in 15 cases (C, H, N and O), rev-vdW-DF2 was off by a mean 0.24 eV (18% of their mean size), and by 34% in the changes between them, which missed our mark. The first figure is 17% in RPBE, 19% in BEEF-vdW and 19% in r²SCAN+rVV10.", "In random samples, the differences between a case's states and tops moved by a mean 0.01 eV (1% of their mean size) and at most 0.10 eV, in 174 cases, with two more k-points each way in rev-vdW-DF2. Lone atoms' formation energies then moved by a mean 0.01 eV (1% of their mean size) and at most 0.14 eV, in 171 cases. The Bader charges' grid wasn't tested.", "Our DFT code, a second code with its own datasets, differed on the energies between states and tops by a mean 0.02 eV (1% of their mean size) and at most 0.14 eV, in 122 cases, and in r²SCAN+rVV10 by a mean 0.02 eV (1% of their mean size) and at most 0.15 eV, in 122 cases. It didn't repeat the formation energies.", "On lattice sites, a larger slab moved those differences in rev-vdW-DF2 by a mean 0.11 eV (13% of their mean size) and at most 0.53 eV, in 18 cases, and the formation energies by a mean 0.09 eV (5% of their mean size) and at most 0.59 eV, in 20 cases.", "Between the atoms, a larger slab moved those differences in rev-vdW-DF2 by a mean 0.08 eV (4% of their mean size) and at most 0.37 eV, in 9 cases, and the formation energies by a mean 0.05 eV (4% of their mean size) and at most 0.20 eV, in 9 cases.", "With three times the starts, on the same potential, 1 of 119 states and 1 of 15 tops were new or over 0.05 eV lower."], "states": {"on the face": {"formation_energy_eV": {"from": "PH3 less 3/2 H2, in the gas", "rev-vdW-DF2": -2.1, "RPBE": -1.66, "BEEF-vdW": -2.0, "r²SCAN+rVV10": -2.13, "range": "0.47 eV, 24% of their mean size", "signs": "agree"}, "in_rev-vdW-DF2": {"depth_Å": -2.12, "height_over_the_clean_face's_outermost_atoms_Å": 0.95, "nearest_neighbours_Å": {"Ta": [2.5, 2.55, 2.74], "N": [2.88]}, "bader_charge_e": -0.94, "largest_move_of_a_film_atom_Å": 0.15, "strain_energy_of_the_film_without_its_guests_on_the_structures_mesh_eV": 0.3, "wavenumbers_cm-1": "164 212 327", "it_and_its_neighbours_Å": "P 0.00 0.00 0.95; Ta -1.51 1.38 -0.48; Ta -0.62 -1.78 -0.77; Ta 1.34 1.01 -1.22; N -0.60 0.00 -1.87"}}, "shallow": "No minimum was found that leaves the other atoms on their sites. DFT's starts there ended 1 on the face and 2 with one of the film's atoms moved by over 1.5 Å.", "deep": {"formation_energy_eV": {"from": "PH3 less 3/2 H2, in the gas", "rev-vdW-DF2": 5.98, "RPBE": 6.54, "BEEF-vdW": 6.2, "r²SCAN+rVV10": 6.52, "range": "0.56 eV, 9% of their mean size", "signs": "agree"}, "energy_over_that_on_the_face_eV": {"rev-vdW-DF2": 8.08, "RPBE": 8.2, "BEEF-vdW": 8.2, "r²SCAN+rVV10": 8.65, "range": "0.57 eV, 7% of their mean size", "signs": "agree"}, "in_rev-vdW-DF2": {"depth_Å": 3.01, "height_over_the_clean_face's_outermost_atoms_Å": -3.96, "nearest_neighbours_Å": {"N": [1.74], "Ta": [2.31, 2.35, 2.65, 2.67]}, "bader_charge_e": 0.04, "largest_move_of_a_film_atom_Å": 1.38, "strain_energy_of_the_film_without_its_guests_on_the_structures_mesh_eV": 5.64, "wavenumbers_cm-1": "230 420 535", "it_and_its_neighbours_Å": "P 0.00 0.00 -3.96; N 1.52 -0.61 -3.36; Ta -0.25 1.53 -2.25; Ta -1.19 -0.71 -5.86; Ta 0.71 -2.54 -3.70; Ta 2.22 -0.45 -5.37"}}}, "barriers": {"rates": "By transition-state theory for one atom, at kT/h over the highest in free energy of the top and the two states, with no tunnelling or count of equivalent paths. Only that atom vibrates, harmonically and as in rev-vdW-DF2, with modes under 50 cm⁻¹ raised to that. At a top it has the two modes across its own motion.", "°C": [200, 300, 400], "from the face to the deep state": {"route": "PET-MAD's route has 9 saddles, of which DFT tried the highest 4. DFT tried the tops of 3 routes.", "inward": {"barrier_eV": {"rev-vdW-DF2": 9.27, "RPBE": 8.93, "BEEF-vdW": 9.05, "r²SCAN+rVV10": 9.75, "range": "0.82 eV, 9% of their mean size"}, "rev-vdW-DF2_zero_point_change_to_the_top_eV": 0.01, "rev-vdW-DF2_prefactor_at_300_°C_per_s": "2.1e+12", "log10_rate_constant_per_s": {"rev-vdW-DF2": [-86.5, -69.2, -57.1], "RPBE": [-82.9, -66.3, -54.6], "BEEF-vdW": [-84.1, -67.3, -55.5], "r²SCAN+rVV10": [-91.7, -73.5, -60.8], "range": [8.8, 7.2, 6.2]}}, "outward": {"no_single_barrier_or_rate": "On PET-MAD the route passes a minimum 5.0 eV under this state, at a depth of 1.7 Å, from which it has to climb 1.9 eV. If it is that deep, it would hold the atom, and the top's height wouldn't give the time that this way takes.", "top_over_this_state_eV": {"rev-vdW-DF2": 1.18, "RPBE": 0.73, "BEEF-vdW": 0.85, "r²SCAN+rVV10": 1.1, "range": "0.45 eV, 47% of their mean size"}}, "top_in_rev-vdW-DF2": {"depth_Å": 2.12, "height_over_the_clean_face's_outermost_atoms_Å": -2.72, "nearest_neighbours_Å": {"N": [1.83], "Ta": [2.27, 2.32, 2.46, 2.48, 2.55]}, "bader_charge_e": -0.48, "largest_move_of_a_film_atom_Å": 1.85, "strain_energy_of_the_film_without_its_guests_on_the_structures_mesh_eV": 6.5, "wavenumbers_cm-1": "368 519", "it_and_its_neighbours_Å": "P 0.00 0.00 -2.72; N 1.72 0.25 -3.30; Ta -0.10 2.26 -2.45; Ta 1.08 -1.77 -3.76; Ta -2.14 -1.20 -2.85; Ta -1.17 0.09 -0.53; Ta 1.95 -0.39 -1.12"}, "minima_on_its_two_sides_in_rev-vdW-DF2": {"outer": {"is": "with one of the film's atoms moved by over 1.5 Å", "depth_Å": 1.72, "eV_against_the_top_on_the_structures_mesh": -5.94}, "inner": {"is": "with one of the film's atoms moved by over 1.5 Å", "depth_Å": 3.22, "eV_against_the_top_on_the_structures_mesh": -0.84}}}}, "notes_on_the_results": {"doubts": ["The deep state has one of the film's atoms 1.4 Å off its site, so its energy includes that rearrangement."]}, "run_times": ["rev-vdW-DF2 single points on a crystal at several volumes in VASP (6 atoms): 472 s on 16 vCPUs (AMD EPYC).", "RPBE single points on a crystal at several volumes in VASP (6 atoms): 100 s on 16 vCPUs (AMD EPYC).", "BEEF-vdW single points on a crystal at several volumes in VASP (6 atoms): 478 s on 16 vCPUs (AMD EPYC).", "r²SCAN+rVV10 single points on a crystal at several volumes in VASP (6 atoms): 345 s on 16 vCPUs (Intel Xeon).", "a search with the learned potential PET-MAD, 6 runs (90 to 91 atoms): 12 to 4,520 s each on 16 vCPUs (AMD EPYC, Intel Xeon).", "rev-vdW-DF2 relaxation of a slab in VASP, with the learned potential PET-MAD choosing the steps, 11 runs (90 to 91 atoms): 453 to 4,282 s each on 16 vCPUs (AMD EPYC, Intel Xeon).", "rev-vdW-DF2 single point on a slab in VASP, with Bader's charges by critic2, 5 runs (90 to 91 atoms): 781 to 1,785 s each on 16 vCPUs (AMD EPYC, Intel Xeon).", "RPBE, BEEF-vdW and r²SCAN+rVV10 single points on a slab in VASP, 5 runs (90 to 91 atoms): 2,975 to 8,165 s each on 16 vCPUs (AMD EPYC, Intel Xeon).", "rev-vdW-DF2 test for spin in VASP (90 atoms): 1,275 s on 16 vCPUs (Intel Xeon).", "rev-vdW-DF2 test for spin, force constants of a guest, and single point without it in VASP, 4 runs (91 atoms): 1,806 to 3,540 s each on 16 vCPUs (AMD EPYC, Intel Xeon).", "rev-vdW-DF2 search for a saddle in VASP, with the learned potential PET-MAD choosing the steps, 7 runs (91 atoms): 592 to 895 s each on 16 vCPUs (AMD EPYC).", "rev-vdW-DF2 relaxations from a saddle's two sides in VASP, with the learned potential PET-MAD choosing the steps (91 atoms): 4,578 s on 16 vCPUs (Intel Xeon).", "rev-vdW-DF2 relaxation of a molecule, and its single points in four functionals, in VASP, 2 runs (2 to 4 atoms): 132 to 197 s each on 16 vCPUs (AMD EPYC)."]}